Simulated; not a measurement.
{"formula": "SrGa2As2", "space_group": "P6_3/mmc", "property": "orbital make-up of the electronic states", "method": {"name": "r²SCAN, with Löwdin's projections of the states", "program": "our DFT code", "known_error": "In our tests on 61 crystals, our DFT code and VASP agreed within 0.05 eV on a centre and 1 point on a share nine times in ten, but another choice of orbitals often changes a share by 10 to 60% of itself, and typically moves a centre by 0.1 eV, or by 0.3 for an early metal's d and 0.7 for a metal's p."}, "notes": ["Our DFT code projects the states on free atoms' orbitals, made orthogonal by Löwdin's method, and our own script averages over energy, so counts and shares are approximate.", "A shell's centre is the mean energy of the middle 80% of its filled states, over all its element's atoms, and its marks are the means around their 10% and 90% points. Its count includes its share of the bonds, so a formally empty shell has one too.", "Energies are from the valence-band top, and states are counted down to −17 eV. A shell may have gaps between its marks, so its centre is a mean and needn't be a level. Weight in a distant band can pull a mark far out, and the centre too.", "The shares of the highest filled and the lowest empty state are means over any states that are degenerate with them. Those within 0.3 eV can differ, since a flatter band nearby can outweigh that state.", "The rest of the states lies in shells that aren't named, such as most elements' outer s, or in no orbital, as between the atoms. Most metals' empty p shells aren't projected on, so their neighbours' counts and shares take in part of that weight.", "The empty d shell of Sr is projected on for the shares, and not for the counts.", "The d shell of Sr is wide enough to take in part of the neighbours' states, so its weight in the filled states can be too high."], "caution": "Some of these results are doubtful; see the notes after them.", "values": {"filled_shells": {"Ga 4s": {"electrons_per_atom": 1.1, "centre_eV": -7.3, "lower_mark_eV": -12.1, "upper_mark_eV": -3.6}, "Ga 4p": {"electrons_per_atom": 1.9, "centre_eV": null, "lower_mark_eV": null, "upper_mark_eV": -1.9}, "As 4s": {"electrons_per_atom": 1.5, "centre_eV": -11.5, "lower_mark_eV": -12.5, "upper_mark_eV": -7.6}, "As 4p": {"electrons_per_atom": 4.0, "centre_eV": -3.35, "lower_mark_eV": -6.6, "upper_mark_eV": -1.8}}, "shares_within_0.3_eV_of_the_valence_band_top_percent": {"As 4p": 66, "Ga 4s": 12, "Ga 4p": 9, "Sr 4d": 7, "As 4s": 3, "the rest": 4}, "shares_within_0.3_eV_of_the_conduction_band_bottom_percent": {"As 4s": 32, "Ga 4s": 31, "As 4p": 11, "Ga 4p": 11, "Sr 4d": 6, "the rest": 8}, "shares_of_the_highest_filled_state_percent": {"As 4p": 73, "Ga 4s": 17, "Ga 4p": 3, "As 4s": 3, "the rest": 4}, "shares_of_the_lowest_empty_state_percent": {"As 4s": 39, "Ga 4s": 33, "Ga 4p": 11, "Sr 4d": 5, "As 4p": 2, "the rest": 10}}, "structure": {"cell": {"a": 4.048, "c": 17.196}, "sites": [["Sr", "2a", 0, 0, 0], ["Ga", "4f", "1/3", "2/3", 0.1788], ["As", "4f", "1/3", "2/3", 0.6211]], "relaxed_in": "r²SCAN", "starting_structure": "a guess, made by putting other elements into another crystal's structure, and relaxing or resizing it with learned potentials"}, "ground_state": {"method": "r²SCAN", "program": "our DFT code", "energy_above_hull_meV_per_atom": 13, "magnetic_order": "none"}, "notes_on_the_results": {"notes": ["Part of Ga 4p lies far down, among the s bands, which pull its lower mark down to −11.7 eV, and can pull its centre too, which comes out at −4.71 eV, so neither is given as a value.", "At the conduction-band bottom the band is so light that few k-points lie near it, so the shares within 0.3 eV of it may be off by 10 points.", "The remaining notes are on the crystal's structure and ground state.", "The crystal lies 13 meV per atom above another structure of this formula, one from the Materials Project in space group P2/m.", "In r²SCAN, a gap as narrow as this crystal's is often half the real one, or less."]}, "run_times": {"this_property": ["Our DFT code, r²SCAN single point with density of states, 2 runs (10 atoms, 192 k-points, 1,024-point k-mesh for the density of states): 15 s each on 16 vCPUs (AMD EPYC).", "Of these, the runs added for the analysis of the shells (methods run: r²SCAN) used 4.0 vCPU-minutes.", "Of these, the runs added for the analysis of the band edges (methods run: r²SCAN) used 4.0 vCPU-minutes.", "A calculation may also rest on runs that weren't added for it."]}}